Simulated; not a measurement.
{"formula": "KSb", "space_group": "P2_12_12_1", "property": "relaxed structure and formation energy", "method": {"name": "r²SCAN+rVV10", "program": "dft"}, "notes": ["A learned potential took the relaxation's first steps, and DFT finished it. No distortion of lower symmetry was looked for, except any that an order of spins or orbitals brings, so the crystal may be unstable against one.", "The values with spin–orbit coupling rest on a further run, with no atom moved. All the others leave it out.", "The hull is built from a list of measured and predicted phases of these elements, in the same method. Most of those were relaxed by a learned potential and then loosely by DFT, which in a few left the potential's cell as it was.", "A label such as K1 counts that element's sites, in the structure's order.", "The formation energy is relative to bcc K and rhombohedral Sb.", "Without spin–orbit coupling, a narrow gap in r²SCAN+rVV10 of a compound of Sb, Te, Hg or Tl can be too wide as well as too narrow."], "values": {"formation_energy_eV_per_atom": -0.563, "energy_above_hull_meV_per_atom": 0, "cohesive_energy_eV_per_atom": 2.42, "band_gap_eV": 0.9, "gap_is_direct": true, "least_direct_gap_eV": 0.9, "density_g_per_cm3": 3.51, "volume_Å3_per_atom": 38.05, "magnetic_order": "none", "formation_energy_with_spin_orbit_eV_per_atom": -0.565, "band_gap_with_spin_orbit_eV": 0.87, "least_direct_gap_with_spin_orbit_eV": 0.87, "dimensions_of_bonding": 3, "is_polar": false, "nearest_neighbours_Å": {"Sb–Sb": 2.85, "K–Sb": 3.47}, "neighbours": {"K1": "7 Sb at 3.47 to 4.14 Å and 3 K (1 at 3.86, 1 at 3.95 and 1 at 4.41 Å) [1 more Sb at 4.47 Å]", "K2": "8 Sb (5 at 3.48 to 3.65 and 3 at 4.15 to 4.36 Å) and 5 K at 3.86 to 4.41 Å", "Sb1": "2 Sb at 2.85 and 2.87 Å (116° apart) and 6 K at 3.47 to 3.68 Å [1 more K at 4.14 Å]", "Sb2": "2 Sb at 2.85 and 2.87 Å (108° apart) and 9 K (5 at 3.54 to 3.70 and 4 at 4.15 to 4.47 Å)"}, "lowest_mixture_of_other_formulas": [{"formula": "K5Sb4", "space_group": "C2/m", "share_of_atoms": 0.75, "formation_energy_eV_per_atom": -0.571, "structure_is_from": "the Materials Project"}, {"formula": "KSb2", "space_group": "C2/m", "share_of_atoms": 0.25, "formation_energy_eV_per_atom": -0.389, "structure_is_from": "the Materials Project"}], "energy_above_that_mixture_meV_per_atom": -37}, "measured": ["Measured on KSb (P21/c): band gap 0.9 eV.", "Measured on KSb (P21/c): density 3.52 g/cm³ (X-ray).", "Measured on KSb (P21/c): formation enthalpy -83 kJ/mol (298 K, thermochemical tables).", "Measured on KSb (P21/c): formation enthalpy -0.4271 eV/atom (298.15 K, National Bureau of Standards selected value).", "Measured on KSb (P21/c): formation enthalpy -0.43 eV/atom (298 K, thermochemical tables).", "Measured on KSb (P21/c): volume 37.39 Å³/atom (diffraction).", "Measured on KSb (P21/c): volume 37.95 Å³/atom (diffraction)."], "structure": {"cell": {"a": 6.988, "b": 7.051, "c": 12.355}, "sites": [["K", "4a", 0.0942, 0.0955, 0.0796], ["K", "4a", 0.1714, 0.3435, 0.7107], ["Sb", "4a", 0.093, 0.5439, 0.9639], ["Sb", "4a", 0.1727, 0.1657, 0.3731]], "relaxed_in": "r²SCAN+rVV10", "before_relaxation": {"source": "a calculated one from the Alexandria database", "space_group": "P2_12_12_1", "cell": {"a": 7.13, "b": 7.219, "c": 12.558}, "sites": [["K", "4a", 0.0975, 0.0961, 0.0797], ["K", "4a", 0.1656, 0.3539, 0.7052], ["Sb", "4a", 0.0942, 0.5447, 0.9618], ["Sb", "4a", 0.1678, 0.1683, 0.3758]]}}, "notes_on_the_results": {"notes": ["Another structure of this formula, in space group P2_1/c, lies 5 meV per atom below the crystal, which counts as a tie, and its volume is about 2% smaller.", "The relaxed crystal is itself among the listed phases, one built by analogy with a form of RbSb.", "No moments survive from a start with parallel spins.", "The band gap is direct, at Γ."], "on_the_method": {"known_error": "On compounds with a large volume per atom in our tests, it missed measured formation enthalpies by 0.06 eV per atom and volumes by 1.7% on average. Its competing phases and elements may have used any of our builds. Put on one zero, their energies agreed within 0.13 meV per atom in nine of ten, but about one magnetic run in fifty ended in another state."}}, "run_times": {"relaxation_and_ground_state": ["The learned potential PET-MAD, first guess at the structure, which DFT may not use (16 atoms): 8 s on 4 vCPUs (AMD EPYC).", "r²SCAN+rVV10 single point, 2 runs (16 atoms, 18 k-points): 41 s and 81 s (spin-polarised) on 4 vCPUs (Intel Xeon).", "r²SCAN+rVV10 relaxation, 2 runs (16 atoms): 17 s (64 k-points, 2 steps) and 30 s (36 k-points, 7 steps) on 16 vCPUs (Intel Xeon).", "r²SCAN+rVV10 single point with band energies, 2 runs (16 atoms, 48 k-points): 11 s (bands at 4 k-points) and 20 s (bands at 70 k-points) on 16 vCPUs (Intel Xeon).", "r²SCAN+rVV10+SOC single point with band energies (16 atoms, 18 k-points, bands at 11 k-points): 33 s on 16 vCPUs (Intel Xeon).", "Together these used 38 vCPU-minutes."]}}